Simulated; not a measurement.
{"formula": "La2PdGa4Al3", "space_group": "P-4m2", "property": "electric field gradients and quadrupole couplings", "method": {"name": "r²SCAN", "program": "our DFT code", "known_error": "In our tests on 74 crystals, 83 quadrupole couplings of various elements lay typically 10% from the measured ones, and within 25% four times in five, though small ones can be far off."}, "notes": ["The gradients are for atoms at rest. Vzz is the tensor's principal value of largest size. A coupling is the size of eQVzz/h, for the isotope's tabulated quadrupole moment Q (Stone, IAEA, INDC(NDS)-0833, 2021). A site's number counts its element's sites in the structure's order.", "The gradient at Pd is what is left of large parts that cancel. In our repeats of gradients over 0.3 × 10²¹ V/m² that passed our other checks, our DFT code's and VASP's sizes differed by over a quarter at 3 of 36 sites of Pd and 12 of 55 of Pt."], "caution": "Some of these results are doubtful; see the notes after them.", "values": {"sites": {"La": {"Vzz_1e21_V_per_m2": -3.04, "asymmetry": 0.73, "isotope": "139La", "quadrupole_coupling_size_MHz": 15.2, "highest_NQR_line_MHz": 3.06}, "Pd": {"Vzz_1e21_V_per_m2": -1.63, "asymmetry": 0.0, "isotope": "105Pd", "quadrupole_coupling_size_MHz": 26.0, "highest_NQR_line_MHz": 7.81}, "Ga1": {"Vzz_1e21_V_per_m2": -7.08, "asymmetry": 0.0, "isotope": "69Ga", "quadrupole_coupling_size_MHz": 29.3, "highest_NQR_line_MHz": 14.6}, "Ga2": {"Vzz_1e21_V_per_m2": -7.26, "asymmetry": 0.0, "isotope": "69Ga", "quadrupole_coupling_size_MHz": 30.0, "highest_NQR_line_MHz": 15.0}, "Ga3": {"Vzz_1e21_V_per_m2": -1.75, "asymmetry": 0.62, "isotope": "69Ga", "quadrupole_coupling_size_MHz": 7.25, "highest_NQR_line_MHz": 3.85}, "Al1": {"Vzz_1e21_V_per_m2": -1.1, "asymmetry": 0.0, "Vzz_axis": "along c", "isotope": "27Al", "quadrupole_coupling_size_MHz": 3.89, "highest_NQR_line_MHz": 1.17}, "Al2": {"Vzz_1e21_V_per_m2": -0.45, "asymmetry": 0.7, "Vzz_axis": "along c (towards a neighbouring Ga)", "isotope": "27Al", "quadrupole_coupling_size_MHz": 1.59, "highest_NQR_line_MHz": 0.442}}}, "structure": {"cell": {"a": 4.344, "c": 10.669}, "sites": [["La", "2g", 0, 0.5, 0.2515], ["Pd", "1a", 0, 0, 0], ["Ga", "1c", 0.5, 0.5, 0.5], ["Ga", "1d", 0, 0, 0.5], ["Ga", "2g", 0, 0.5, 0.8702], ["Al", "1b", 0.5, 0.5, 0], ["Al", "2g", 0, 0.5, 0.6342]], "relaxed_in": "r²SCAN", "starting_structure": "a calculated one from the Alexandria database"}, "ground_state": {"method": "r²SCAN", "program": "our DFT code", "energy_above_hull_meV_per_atom": 106, "magnetic_order": "none"}, "notes_on_the_results": {"notes": ["At Al2, a coarser mesh of k-points changes the gradient by 8%.", "By Löwdin's projections, Al1's p orbital along the axis of Vzz holds 0.73 electrons, and the two across it 0.69 each on average; Al2's p orbital along the axis of Vzz holds 0.71 electrons, and the two across it 0.70 each on average. These counts move charge from anions to cations, so they compare only between sites with like neighbours, and to about 0.03 electron. In our tests an imbalance of under 0.2 electron followed the gradient poorly.", "At La, Pd, Ga1, Ga2 and Ga3, a coarser mesh of k-points may change the gradient by up to a quarter, or by 0.04 × 10²¹ V/m² where it is small."]}, "run_times": {"this_property": ["Our DFT code, r²SCAN single point with electric field gradients, 2 runs (10 atoms): 15 s (968 k-points) and 16 s (1,960 k-points) on 16 vCPUs (AMD EPYC).", "Our DFT code, r²SCAN single point (10 atoms, 432 k-points): 16 s on 4 vCPUs (AMD EPYC).", "Together these used 9.3 vCPU-minutes."]}}